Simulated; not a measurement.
{"formula": "Al2Mo3O12", "space_group": "Pbcn", "property": "point defect", "of": {"defect": "interstitial O"}, "method": {"name": "HSE06 supercell at one k-point, with the atoms held where r²SCAN left them after a search in PBEsol, and corrected for its size", "program": "VASP 6.6.1, with our DFT code for the band gap and the permittivities, and pydefect 0.10.1 for the correction", "known_error": "This sort of defect wasn't checked systematically, but donors' levels deeper than 0.1 eV were 0.3 eV from measured ones on average, and anion vacancies' 0.5 eV."}, "notes": ["Charges from +2 to −2 were calculated, in a supercell of 68 atoms whose images lie 9.0 Å apart. There, at one mean-value k-point, away from Γ, VASP relaxed 16 defect structures with PBEsol, and then, with r²SCAN, the best at each charge that the defect held. A relaxation stops, often at its first step in the second functional, once it is predicted to gain under 4 meV more in the first or 8 meV in the second, and that gain is counted. One that runs out of steps may have up to 50 meV left. The size correction (after Kumagai and Oba) uses a static permittivity of 6.3 to 6.7 by axis.", "Each charge's spin was chosen in PBEsol, at a k-point that splits degenerate levels, so a higher one may be the true one. Only its likeliest places were calculated, so a lower one may have been missed. Only the nearest neighbours are listed, so longer bonds may be left out.", "The remaining notes are on the crystal's structure and ground state.", "In a wide-gap oxide of Ti, V, Nb, Ta, Mo or W, the gap in r²SCAN is typically 0 to 15% below the measured edge of absorption, by our tests."], "caution": "Some of these results are doubtful; see the notes after them.", "values": {"host_band_gap_eV": 5.28, "stable_charges": [1, 0, -1, -2], "transition_levels": [{"charges": "+1/0", "above_valence_band_eV": 1.2, "below_conduction_band_eV": 4.08}, {"charges": "0/-1", "above_valence_band_eV": 3.47, "below_conduction_band_eV": 1.82}, {"charges": "-1/-2", "above_valence_band_eV": 3.63, "below_conduction_band_eV": 1.66}]}, "structure": {"cell": {"a": 12.541, "b": 9.048, "c": 9.13}, "sites": [["Al", "8d", 0.1195, 0.2502, 0.0356], ["Mo", "4c", 0, 0.5242, 0.25], ["Mo", "8d", 0.1452, 0.1019, 0.3799], ["O", "8d", 0.0208, 0.1796, 0.4239], ["O", "8d", 0.0628, 0.3652, 0.8825], ["O", "8d", 0.0965, 0.4102, 0.1667], ["O", "8d", 0.1401, 0.0906, 0.9069], ["O", "8d", 0.1722, 0.1365, 0.1935], ["O", "8d", 0.2439, 0.1802, 0.4929]], "relaxed_in": "r²SCAN", "starting_structure": "a calculated one from the Materials Project"}, "ground_state": {"method": "r²SCAN", "program": "our DFT code", "energy_above_hull_meV_per_atom": 0, "magnetic_order": "none"}, "notes_on_the_results": {"notes": ["VASP then ran HSE06 on four of the defect's structures and on the perfect cell, with the atoms held. Those are the states that were stable in r²SCAN or might become so, and the hybrid hasn't tested any other charge. The valence-band top is the perfect cell's highest level, moved by r²SCAN's step from its k-point to the true top, and the gap of 5.3 eV is HSE06's by our DFT code.", "As the Fermi level rises through the gap, the defect's charge goes from +1 to 0, then −1, then −2. (+1/0) lies 1.20 eV above the valence-band top and 4.08 eV below the conduction-band bottom. (0/−1) lies 3.47 eV above the valence-band top and 1.82 eV below the conduction-band bottom. (−1/−2) lies 3.63 eV above the valence-band top and 1.66 eV below the conduction-band bottom.", "Counting from the valence-band top, the study from r²SCAN's energies, in the same gap, has (+1/0) at 1.20 eV; (0/−1) at 3.26 eV; (−1/−2) at 3.48 eV.", "At a charge of −2, it has 2 Mo at 1.96 Å. At a charge of −1, with one unpaired electron and 77% of the atoms' spin on one O, it has 2 Mo at 2.15 Å and 4 O at 2.46 to 2.52 Å. At a charge of 0, it has 1 O at 1.51 Å. At a charge of +1, with one unpaired electron and 93% of the atoms' spin on two O, it has 1 O at 1.37 Å.", "At a charge of +1, HSE06 leaves a force of 1.8 eV/Å, net of any in the perfect cell, on an atom, so that state might gain up to some tenths of an eV by relaxing.", "The charge −1 is stable by only 0.08 eV, which is within this method's error, so it may not be stable at all. In such a compound of Mo, HSE06's gap may be too wide as well as too narrow, and the levels' depths err with it."]}, "run_times": {"this_property": ["Our DFT code, r²SCAN single point (68 atoms, 8 k-points): 30 s on 4 vCPUs (Intel Xeon).", "Our DFT code, HSE06 single point with band energies (68 atoms, 4 k-points, bands at 2 k-points): 4.0 min on 32 vCPUs (AMD EPYC).", "Our DFT code, r²SCAN single point with band energies (68 atoms, 24 k-points, bands at 4 k-points): 24 s on 16 vCPUs (AMD EPYC).", "Our DFT code, r²SCAN DFPT Γ-point phonons, permittivity and Born charges with their ground state (68 atoms, 8 k-points, further k-points of its own for the field's response): 5.5 min on 16 vCPUs (AMD EPYC).", "pydefect, finite-size charge corrections, 18 runs: 2 to 5 s each on 4 vCPUs, summing to 49 s.", "Its runs, timed or not, include those on the perfect crystal, and the semilocal search for the defect's structures."]}}